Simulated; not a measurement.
{"formula": "Np(SO4)2", "space_group": "C2/m", "property": "Bader charges", "method": {"name": "r²SCAN+U (U = 1 eV on Np), with Bader's analysis of the density", "program": "our DFT code", "known_error": "In our tests on over 100 crystals, our DFT code's and VASP's mean charges of an element differed by 0.01 e in the median, and by about 0.3 e at most, in perchlorates, where our DFT code's match a calculation with all the electrons."}, "notes": ["A Bader charge is not an oxidation state: in a salt it's usually smaller, and in an alloy it also counts how the atoms share the space.", "Our own script averages the atoms' charges, and gives any maximum of the density on a bond between two like atoms of a non-metal or metalloid to those atoms.", "The values leave out spin–orbit coupling.", "The remaining notes are on the crystal's structure and ground state.", "The ground state's moments on neptunium are the spins alone, without the orbital moments that spin–orbit coupling brings. The real moments on neptunium, and their order, may be quite different, or they may vanish.", "r²SCAN+U can choose the wrong magnetic order, or give one to a crystal that really has none."], "caution": "The crystal's structure or ground state is in some doubt; see the notes after the results.", "structure": {"cell": {"a": 9.559, "b": 5.155, "c": 5.611, "beta": 110.03}, "sites": [["Np", "2a", 0, 0, 0], ["S", "4i", 0.2023, 0, 0.6919], ["O", "4i", 0.1612, 0, 0.4124], ["O", "4i", 0.3646, 0, 0.8072], ["O", "8j", 0.1327, 0.2249, 0.7755]], "relaxed_in": "r²SCAN+U (U = 1 eV on Np)", "starting_structure": "a calculated one from the Open Quantum Materials Database"}, "values": {"mean_charges_e": {"Np": 2.74, "S": 4.08, "O": -1.36}, "mean_basin_volumes_Å3": {"Np": 16.7, "S": 3.3, "O": 13.3}}, "ground_state": {"method": "r²SCAN+U", "program": "our DFT code", "energy_above_hull_meV_per_atom": 0, "magnetic_order": "ferromagnetic", "kind_of_order_is_decided_in_this_method": false}, "notes_on_the_results": {"notes": ["The remaining notes are on the crystal's structure and ground state.", "The magnetic order is undecided, since the lowest states are too close to rank with confidence.", "The gap depends on the order: in r²SCAN+U and on the same k-points, another state, with opposed spins and no net moment, has a gap that is 0.22 eV wider."]}, "run_times": {"this_property": ["Our DFT code, r²SCAN+U single point with Bader charges (11 atoms, 384 k-points, spin-polarised): 42 s on 16 vCPUs (Intel Xeon)."]}}